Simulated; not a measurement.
{"formula": "Ba3Ga4O9", "space_group": "P-1", "property": "Seebeck coefficient against doping and temperature", "of": {"carriers": "holes"}, "method": {"name": "Boltzmann equation at a constant relaxation time, on HSE06's bands with spin–orbit coupling, as our own script fitted them to its levels and r²SCAN's", "program": "The DFT code and BoltzTraP2 26.3.1", "known_error": "In our only tests with gaps over 1 eV in r²SCAN, on three oxides and TiCoSb, whose gaps reach 2.2 eV, it fell short of all 14 measured coefficients, typically by a third. Our checks add no k-points between the lines that a note describes, so a value can occasionally be off by several times what they show, above all where many bands cross near an edge, as in a supercell."}, "notes": ["Each mass is that of one parabolic band with as many holes and the same conductivity or Seebeck coefficient.", "The values without an axis are for grains of all orientations side by side. In so low a symmetry the axes are the conductivity's principal ones, which are found anew at each doping and temperature.", "While one sign of carrier conducts, the coefficient depends on how the relaxation time changes with energy, and not on its length. The second set of values has scattering in proportion to the density of states, which in doped crystals missed measurements by more, nearly always falling short, and sometimes had the wrong sign.", "Doping only moves the Fermi level in the static crystal's bands, which is crude at 10²¹ per cm³. Phonon drag and polarons are left out, and whether the crystal can be so doped or so heated isn't calculated.", "The remaining notes are on the crystal's structure and ground state.", "The gap in r²SCAN is typically 20 to 30% too narrow, by our tests."], "caution": "Some of these results are doubtful; see the notes after them.", "values": {"net_doping_per_cm3": [1e+18, 1e+19, 1e+20, 1e+21], "seebeck_coefficient_microvolt_per_K": {"300 K": [732, 534, 336, 143], "600 K": [798, 600, 402, 205], "900 K": [838, 640, 442, 245]}, "seebeck_coefficient_with_scattering_by_density_of_states_microvolt_per_K": {"300 K": [708, 509, 312, 123], "600 K": [776, 578, 380, 183], "900 K": [819, 620, 422, 225]}, "seebeck_coefficient_by_axis_microvolt_per_K": {"best conducting": {"300 K": [732, 533, 335, 138], "600 K": [788, 590, 391, 193], "900 K": [825, 627, 428, 230]}, "second": {"300 K": [736, 538, 340, 146], "600 K": [802, 603, 405, 209], "900 K": [843, 644, 446, 249]}, "third": {"300 K": [729, 531, 333, 152], "600 K": [816, 618, 420, 227], "900 K": [858, 660, 462, 265]}}, "conductivity_over_relaxation_time_1e18_per_ohm_m_s": {"300 K": [0.0025, 0.025, 0.25, 2.1], "600 K": [0.0015, 0.015, 0.15, 1.4], "900 K": [0.0011, 0.011, 0.11, 1.0]}, "conductivity_over_relaxation_time_by_axis_1e18_per_ohm_m_s": {"best conducting": {"300 K": [0.0038, 0.038, 0.38, 3.2], "600 K": [0.0022, 0.022, 0.22, 2.0], "900 K": [0.0015, 0.015, 0.15, 1.4]}, "second": {"300 K": [0.0022, 0.021, 0.21, 1.8], "600 K": [0.0014, 0.014, 0.13, 1.2], "900 K": [0.00099, 0.0099, 0.098, 0.92]}, "third": {"300 K": [0.0016, 0.016, 0.15, 1.2], "600 K": [0.001, 0.01, 0.1, 0.95], "900 K": [0.00081, 0.0081, 0.081, 0.77]}}, "fermi_level_below_the_valence_band_top_eV": {"300 K": [-0.17, -0.11, -0.05, 0.02], "600 K": [-0.4, -0.28, -0.16, -0.03], "900 K": [-0.64, -0.46, -0.28, -0.09]}, "conductivity_mass_in_electron_masses": {"300 K": [11, 11, 11, 14], "600 K": [18, 18, 18, 20], "900 K": [25, 25, 26, 27]}, "seebeck_mass_in_electron_masses": {"300 K": [6.4, 6.4, 6.3, 5.7], "600 K": [5.3, 5.3, 5.3, 5.0], "900 K": [4.8, 4.8, 4.8, 4.7]}, "highest_power_factor_over_relaxation_time_1e10_W_per_m_K2_s": {"300 K": 4.6, "600 K": 5.8, "900 K": 6.2}, "doping_at_that_power_factor_per_cm3": {"300 K": 6e+20, "600 K": 1e+21, "900 K": 1e+21}, "seebeck_coefficient_at_that_power_factor_microvolt_per_K": {"300 K": 184, "600 K": 205, "900 K": 245}, "gap_of_these_bands_eV": 4.67}, "structure": {"cell": {"a": 7.036, "b": 8.292, "c": 9.959, "alpha": 85.29, "beta": 73.96, "gamma": 73.74}, "sites": [["Ba", "2i", 0.053, 0.0558, 0.1884], ["Ba", "2i", 0.1789, 0.5629, 0.1584], ["Ba", "2i", 0.2962, 0.2181, 0.4654], ["Ga", "2i", 0.2592, 0.7321, 0.433], ["Ga", "2i", 0.3325, 0.5581, 0.7288], ["Ga", "2i", 0.407, 0.1803, 0.8032], ["Ga", "2i", 0.4356, 0.8171, 0.9127], ["O", "2i", 0.0348, 0.7996, 0.3651], ["O", "2i", 0.1925, 0.7173, 0.6246], ["O", "2i", 0.2211, 0.3786, 0.7754], ["O", "2i", 0.2638, 0.0286, 0.8887], ["O", "2i", 0.2846, 0.6718, 0.8927], ["O", "2i", 0.3048, 0.235, 0.1973], ["O", "2i", 0.3912, 0.5146, 0.361], ["O", "2i", 0.4122, 0.7927, 0.1027], ["O", "2i", 0.428, 0.8799, 0.3788]], "relaxed_in": "r²SCAN", "starting_structure": "a calculated one from the Materials Project"}, "ground_state": {"method": "r²SCAN", "program": "dft", "energy_above_hull_meV_per_atom": 0, "magnetic_order": "none"}, "notes_on_the_results": {"notes": ["The holes are so heavy that they may hop rather than move in bands, which the calculation assumes.", "The bands are r²SCAN's, corrected by a fit to HSE06's own levels at 37 k-points. Near the edges the fit misses a point that is left out of it by about 3 meV, on average.", "The bands have a gap of 4.67 eV, against a gap of 3.61 eV in r²SCAN with spin–orbit coupling.", "Within 0.3 eV of their top, the valence bands have maxima at a point near k = (0.5, 0.25, −0.29) (2 valleys), at a point near k = (0.37, 0.4, 0.21) (2 valleys, 0.06 eV lower), at the zone-boundary point k = (0.5, 0.5, 0) (one valley, 0.12 eV lower), at the zone-boundary point k = (0.5, 0.5, 0) (one valley, 0.16 eV lower) and further off at other points. Here k is in the reciprocal axes of the conventional cell. Valleys with a barrier of under 15 meV between them count as one. Where two bands cross, the interpolation can make the crossing look like a valley.", "The sums count the calculated bands' states within 1.2 eV of the band edges, with BoltzTraP2's limit on the Fermi function's argument (fd._FD_XMAX) set to 60. For the second set, our script finds the mean squared velocity at each energy in bins of 0.005 meV, on up to eight randomly shifted k-meshes.", "BoltzTraP2 interpolated the bands from 506 k-points that symmetry leaves distinct, and misses further points near the edges by about 1 meV. The crystal's lattice planes lie up to 9.6 Å apart, so each k-point near a band edge was put on a line of 12 across the zone, at right angles to those planes. As a check, the sums were repeated with lines of half as many, and with a Fourier series that is smoother from one line to the next, each time with other random shifts. That changes the given tables of Seebeck coefficients and conductivities by 4% or less, with a coefficient's size taken as at least 86 μV/K and at most 500.", "The highest power factor is sought among the dopings of 10¹⁷ to 10²¹ per cm³ that give the coefficient the carriers' own sign, and leave the Fermi level within 0.5 eV of the gap. At 600 and 900 K it is still rising at one of those limits."]}, "run_times": {"this_property": ["r²SCAN+SOC single point with band energies, 6 runs (32 atoms, 18 k-points): from 22 s (bands at 7 k-points) to 82 s (bands at 46 k-points) on 16 vCPUs (AMD EPYC), summing to 5.5 min.", "Gaussian-process model of a hybrid's correction to the bands, 3 runs: 2 s each on 4 vCPUs (AMD EPYC), summing to 6 s.", "HSE06+SOC single point with band energies, 5 runs (32 atoms, 12 k-points, bands at 6 k-points, light settings): 2.1 to 5.5 min each on 32 vCPUs, summing to 16 min.", "r²SCAN+SOC single point with band energies, 7 runs (32 atoms, 18 k-points): from 65 s to 3.8 min (both of those: bands at 54 k-points) on 16 vCPUs (Intel Xeon), summing to 18 min.", "BoltzTraP2, band interpolation and Boltzmann transport, 3 runs (32 atoms, 27 bands): from 30 s (341 irreducible k-points) to 36 s (506 irreducible k-points) on 4 vCPUs (AMD EPYC), summing to 97 s.", "BoltzTraP2, band interpolation and search for valleys (32 atoms, 27 bands, 131 irreducible k-points): 4 s on 4 vCPUs (AMD EPYC).", "Together these used 15 vCPU-hours."]}}